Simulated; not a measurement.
{"material": "Cmcm Zr₃AlN(001) on P4/mmm PdHg(101)", "family": "joints between two conductors", "design": {"substrate": "PdHg", "film": "Zr3AlN", "fit": 1}, "method": "One abrupt interface between two stoichiometric slabs in vacuum, at 0 K, with the film strained to the substrate. Indices are on the axes of each space group's standard setting. Each crystal was relaxed beforehand in r²SCAN+rVV10 in VASP. The learned potential PET-MAD ranked its faces and endings, and with D3 chose the arrangement, and but for magnetic metals and some other magnets set the film's thinning and inner displacements and each slab's far face, which DFT holds as they are. r²SCAN+rVV10 in our DFT code (PAW, 480 eV, dipole correction) relaxed up to 6 Å on each side of the interface, and the same atoms of each slab alone, for up to three pairs of endings. The values are those of the pair with the highest work of separation less the cost of its two cuts, which is the potential's less what the bare slabs gain in DFT.", "check_against_measurements": {"summary": "The works were compared with published values for 30 pairs. The 6 pairs of solid elements, whose values rest on estimated surface energies, were 0.27 J/m² off (root mean square), but the 24 of a metal on a carbide, nitride or boride, mostly measured as liquid drops and then raised by 28% (the median by which the solid metals' calculated surface energies exceed their liquids' measured surface tensions), were 1.3 J/m² too high on average, and their differences hardly beat predicting none (1.15 against 1.26 J/m²). The work functions of 41 faces, nearly all of elements, were 0.31 eV off, and 0.11 eV too low on average. Works between other compounds, and the distance, are unchecked. About a fifth of the library was added after this comparison: most of its magnets, ordered alloys and semimetals, every crystal of over 24 atoms, and those with Pr, Nd or a noble gas.", "properties": {"work of separation": {"bar": "missed, with an error in a change of 1.18 J/m², against a bar of 0.45 and 1.44 for predicting no change", "least_change_taken_as_resolved": "1.45 J/m²"}, "contact potential": {"bar": "missed, with an error in a change of 0.41 eV, against a bar of 0.30 and 0.82 for predicting no change", "least_change_taken_as_resolved": "0.45 eV"}}}, "warnings": ["Nothing tests how far the two crystals would react in time, or whether this interface could be grown. Other faces, endings or oxygen contents can give very different values."], "caution": "Some of these results are doubtful; see the notes after them.", "substrate": {"formula": "PdHg", "space_group": "P4/mmm", "lattice_lengths_A": [3.03, 3.03, 3.791], "face": "(101)", "cells_in_the_ending": 1, "outer_planes_before_relaxing": "PdHg, PdHg at 2.4 Å", "on_the_relaxed_bare_face": "each element's outermost atom lies at a depth of 0.0 Å for Hg and 0.3 Å for Pd", "bare_work_function_eV": 4.69}, "film": {"formula": "Zr3AlN", "space_group": "Cmcm", "lattice_lengths_A": [3.361, 11.527, 8.983], "face": "(001)", "cells_in_the_ending": 1, "outer_planes_before_relaxing": "ZrAl, Zr at 1.9 Å, N at 2.2 Å, Zr at 2.6 Å", "on_the_relaxed_bare_face": "each element's outermost atom lies at a depth of 0.0 Å for Al, 0.2 Å for Zr and 2.3 Å for N", "note": "The lattice lengths are the unstrained crystal's, and the bare levels the strained film's.", "bare_work_function_eV": 3.94}, "fit": "3 cells of Zr₃AlN(001) on 4 of PdHg(101), with [110] along [010], in 58.8 Å² and 85 atoms; the film is strained by +1.6% and −0.4% in the plane and −0.4% along its normal", "values": {"work_of_separation_J_per_m2": 2.9, "shortest_distance_across_A": 2.44, "contact_potential_eV": -0.74}, "standard_errors": {}, "definitions": {"work_of_separation_J_per_m2": "The energy to part the interface into two relaxed slabs, with the film still strained.", "shortest_distance_across_A": "The shortest distance between an atom of the substrate and one of the film.", "contact_potential_eV": "The film's work function less the substrate's, on the bare faces that join."}, "search": ["the learned potential PET-MAD, with D3's dispersion, relaxed 32 placings of 2 pairs of endings, and has a work of separation of 2.92 J/m² for this one", "PdHg ends, before relaxing and in one cell of its face, in PdHg, PdHg at 2.4 Å", "Zr₃AlN ends, before relaxing and in one cell of its face, in ZrAl, Zr at 1.9 Å, N at 2.2 Å, Zr at 2.6 Å", "PdHg's (101) is (111) on the fcc-like axes that are often used for it"], "other_endings": ["in the same DFT with Zr₃AlN ending in Zr, N at 0.4 Å, Zr at 0.8 Å, ZrAl at 2.6 Å, which ranks 0.33 J/m² behind: contact potential −1.11 eV and work of separation 2.58 J/m², with a bare work function of 3.58 eV for Zr₃AlN and Zr–Pd nearest across (its joined cell's furthest atom, of Pd, moved 0.50 Å)"], "bonding": "shortest distance across 2.44 Å (Al–Pd, the film's atom first); contacts within 1.17 times their covalent radii and 0.7 Å of both atoms' shortest: Al–Pd 8.5 per nm² at 2.44–2.96 Å, Zr–Pd 11.9 per nm² at 2.69–3.15 Å, Al–Hg 6.8 per nm² at 2.76–2.86 Å, Zr–Hg 8.5 per nm² at 2.84–3.30 Å", "structure": {"cell_A": [[-6.06, 0.0, 0.0], [-3.03, -9.706, 0.0], [0.0, 0.0, 38.4]], "symbols": "Pd Hg Pd Hg Pd Hg Pd Hg Pd Hg Pd Hg Pd Hg Pd Hg Pd Hg Pd Hg Pd Hg Pd Hg Pd Hg Pd Hg Pd Hg Pd Hg Pd Hg Pd Hg Pd Hg Pd Hg Zr N Zr Zr Al Zr N Zr Zr Al Zr N Zr Zr Al Zr N Zr Zr Al Zr N Zr Zr Al Zr N Zr Zr Al Zr N Zr Zr Al Zr N Zr Zr Al Zr N Zr Zr Al", "substrate_atoms": 40, "positions_from_the_learned_potential_A": [[-6.07, -2.84, 7.76], [-4.55, -0.44, 7.49], [-6.06, -0.86, 10.0], [-4.55, -3.31, 10.02], [-6.06, -3.78, 12.35], [-4.54, -1.36, 12.35], [-6.01, -1.8, 14.7], [-4.47, -4.19, 14.79], [-5.8, -4.63, 17.22], [-4.46, -2.11, 17.1], [-3.04, -2.84, 7.76], [-1.52, -0.44, 7.49], [-3.03, -0.86, 10.0], [-1.52, -3.31, 10.02], [-3.03, -3.78, 12.35], [-1.51, -1.36, 12.35], [-3.0, -1.77, 14.7], [-1.5, -4.2, 14.86], [-2.26, -4.28, 18.33], [-1.41, -1.97, 17.07], [-6.07, -7.69, 7.76], [-4.55, -5.29, 7.49], [-6.06, -5.71, 10.0], [-4.55, -8.17, 10.02], [-6.06, -8.64, 12.35], [-4.54, -6.21, 12.35], [-6.04, -6.6, 14.68], [-4.58, -9.05, 14.71], [-6.16, -9.34, 17.21], [-4.57, -7.0, 17.13], [-3.04, -7.69, 7.76], [-7.58, -5.29, 7.49], [-3.03, -5.71, 10.0], [-7.58, -8.17, 10.02], [-3.03, -8.64, 12.35], [-7.57, -6.21, 12.35], [-3.08, -6.65, 14.62], [-7.57, -9.04, 14.72], [-3.05, -9.33, 17.06], [-7.74, -6.8, 16.93], [-4.39, -1.85, 30.91], [-8.23, -9.55, 30.68], [-1.08, -1.03, 30.23], [-7.79, -9.66, 28.37], [-3.02, -2.23, 28.42], [-1.15, -1.01, 26.56], [-8.33, -9.51, 26.16], [-4.4, -1.84, 25.77], [-6.84, -2.9, 23.94], [-2.51, -0.63, 23.94], [-4.38, -1.84, 22.05], [-8.31, -9.51, 21.72], [-1.13, -0.99, 21.41], [-7.9, -9.61, 19.48], [-2.97, -2.12, 19.47], [-5.4, -5.09, 30.91], [-6.22, -3.08, 30.68], [-2.09, -4.26, 30.23], [-5.77, -3.19, 28.37], [-4.03, -5.46, 28.42], [-2.16, -4.25, 26.56], [-6.31, -3.04, 26.16], [-5.41, -5.08, 25.77], [-7.84, -6.13, 23.93], [-3.51, -3.87, 23.93], [-5.41, -5.07, 22.06], [-6.31, -3.04, 21.74], [-2.19, -4.24, 21.32], [-5.89, -3.15, 19.55], [-4.09, -5.48, 19.4], [-6.41, -8.32, 30.91], [-7.22, -6.31, 30.68], [-3.1, -7.5, 30.23], [-6.78, -6.43, 28.37], [-5.04, -8.7, 28.42], [-3.17, -7.48, 26.56], [-7.32, -6.28, 26.16], [-6.42, -8.31, 25.77], [-8.84, -9.36, 23.94], [-4.53, -7.11, 23.93], [-6.42, -8.33, 22.04], [-7.32, -6.29, 21.71], [-3.19, -7.49, 21.34], [-6.75, -6.44, 19.57], [-4.87, -8.85, 19.29]], "relaxed_positions_A": [[-6.07, -2.84, 7.76], [-4.55, -0.44, 7.49], [-6.06, -0.86, 10.0], [-4.55, -3.31, 10.02], [-6.06, -3.78, 12.35], [-4.54, -1.36, 12.35], [-6.01, -1.81, 14.69], [-4.46, -4.21, 14.8], [-5.8, -4.63, 17.19], [-4.45, -2.12, 17.09], [-3.04, -2.84, 7.76], [-1.52, -0.44, 7.49], [-3.03, -0.86, 10.0], [-1.52, -3.31, 10.02], [-3.03, -3.78, 12.35], [-1.51, -1.36, 12.35], [-2.99, -1.8, 14.69], [-1.49, -4.23, 14.86], [-2.26, -4.3, 18.33], [-1.4, -2.0, 17.07], [-6.07, -7.69, 7.76], [-4.55, -5.29, 7.49], [-6.06, -5.71, 10.0], [-4.55, -8.17, 10.02], [-6.06, -8.64, 12.35], [-4.54, -6.21, 12.35], [-6.03, -6.62, 14.66], [-4.57, -9.07, 14.73], [-6.13, -9.38, 17.22], [-4.57, -7.01, 17.17], [-3.04, -7.69, 7.76], [-7.58, -5.29, 7.49], [-3.03, -5.71, 10.0], [-7.58, -8.17, 10.02], [-3.03, -8.64, 12.35], [-7.57, -6.21, 12.35], [-3.1, -6.68, 14.62], [-7.56, -9.06, 14.73], [-3.02, -9.32, 17.1], [-7.73, -6.8, 16.9], [-4.41, -1.86, 30.94], [-8.25, -9.56, 30.71], [-1.1, -1.04, 30.26], [-7.8, -9.68, 28.4], [-3.04, -2.24, 28.45], [-1.16, -1.02, 26.58], [-8.34, -9.53, 26.19], [-4.42, -1.85, 25.8], [-6.83, -2.92, 23.96], [-2.52, -0.65, 23.96], [-4.41, -1.86, 22.06], [-8.31, -9.53, 21.74], [-1.15, -1.01, 21.42], [-7.9, -9.62, 19.5], [-2.96, -2.13, 19.45], [-5.42, -5.1, 30.94], [-6.23, -3.09, 30.71], [-2.11, -4.28, 30.26], [-5.78, -3.21, 28.4], [-4.05, -5.48, 28.45], [-2.17, -4.26, 26.58], [-6.32, -3.06, 26.19], [-5.43, -5.09, 25.8], [-7.84, -6.15, 23.95], [-3.52, -3.88, 23.95], [-5.43, -5.09, 22.06], [-6.33, -3.06, 21.73], [-2.21, -4.25, 21.33], [-5.89, -3.17, 19.52], [-4.08, -5.5, 19.43], [-6.43, -8.33, 30.94], [-7.24, -6.32, 30.71], [-3.12, -7.51, 30.26], [-6.79, -6.44, 28.4], [-5.06, -8.71, 28.45], [-3.18, -7.49, 26.58], [-7.33, -6.29, 26.19], [-6.44, -8.32, 25.8], [-8.84, -9.38, 23.96], [-4.53, -7.12, 23.95], [-6.42, -8.33, 22.05], [-7.35, -6.29, 21.72], [-3.2, -7.5, 21.38], [-6.78, -6.46, 19.56], [-4.89, -8.87, 19.32]], "largest_force_eV_per_A": 0.022}, "notes_on_the_results": {"warnings": ["The joined cell has rearranged, moving an atom of Pd in PdHg by 1.6 Å, and another search could end elsewhere."]}, "run_times": ["structure search with the learned potential PET-MAD and D3 (85 atoms): 140 s on 16 vCPUs (AMD EPYC).", "r²SCAN+rVV10 relaxation of a slab in our DFT code, 5 runs (40 to 85 atoms): 58 to 482 s each on 16 vCPUs (AMD EPYC, Intel Xeon).", "r²SCAN+rVV10 single point of a slab in our DFT code, 5 runs (40 to 85 atoms): 62 to 374 s each on 16 vCPUs (Intel Xeon)."]}